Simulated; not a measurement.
{"subject": "Diffusion of Li along the Σ5 (310)[001] symmetric tilt boundary of Mo (bcc)", "series": ["Solutes and the host's own atoms diffusing along the Σ5 (310)[001] symmetric tilt boundary of Mo (bcc), in which the moving element changes", "Diffusion of Li along grain boundaries of Mo (bcc), in which the boundary changes", "Diffusion of Li along the Σ5 (310)[001] symmetric tilt boundary of metals, in which the host changes"], "method": "Plane-wave PAW r²SCAN, at a cutoff of 450 eV, with no spin–orbit coupling, zero-point energy, tunnelling or entropy. The periodic cell has 130 sites and one defect, 9.3 Å from its images. Its size is fixed, as are the atoms at its second boundary, 13.2 Å away. The perfect crystal's cell has 128 sites, and meshes that are about as dense. A learned potential proposed the defect's forms and the hops between them, some of several atoms at once, within about 4.5 Å of the boundary. An optimiser of ours then relaxed on r²SCAN's forces the forms that might be lowest, and the forms and saddles of the lowest routes, aiming at 0.03 eV/Å, on 5 k-points and with a Gaussian smearing of 0.25 eV. Those runs had no spin. Hops in which atoms pass from site to site in a ring round the cell were left out. Each relaxed hop was traced from end to end, in steps that move no atom by more than about 1 Å, so a short one may have no points but its ends and its top. No frequencies were calculated. Each energy is a single point on 26 k-points, with a search for lower electronic states, extrapolated from a smearing of 0.15 eV. There the program solves a few k-points and interpolates to the rest, and the search's trials take a coarser mesh. The other methods are such single points on r²SCAN's deciding structures, on 26 k-points, scaled to their own volume of Mo: PBEsol (300 eV, lengths × 0.9932) and RPBE (300 eV, lengths × 1.008). Lengths, charges and moments are r²SCAN's. A route is a chain of hops that carries Li on without end, at least partly along the named direction, and its migration barrier is its highest point over that defect's lowest form. A guest and its vacancy or extra atom travel together, within about half the cell's width, so routes on which they part are left out. Each activation energy counts from the lowest state in its own cell, so where the boundary binds the mover it can have a higher one than the crystal and still carry more. An activation energy adds the cost of forming that defect from the lowest state of Li in the same cell, with the host's atoms taken from or given to the perfect crystal.", "known_errors": "In random cases without a gap, a second search, twice as hard and on another potential, changed the easiest direction's value by 0.03 eV on average (2% of the mean value), and by over 0.1 eV in 4 of 32, and the other direction's by 0.02 eV on average (1% of the mean value), and by over 0.1 eV in 3 of 32. In tests, mostly of metals' grain boundaries, a new search in a cell of about twice the area changed the easiest direction's value by 0.15 eV on average (8% of the mean value), and by over 0.1 eV in 7 of 12, and the other direction's by 0.13 eV on average (6% of the mean value), and by over 0.1 eV in 3 of 11. One ordered boundary or interface at 0 K isn't a real one, which is more disordered and has many routes.", "lab_check": "This sort missed its lab check, of activation energies in metals. Differences between guests in one metal were off by 0.41 eV, or 148% of their measured size. Differences between metals' self-diffusion were off by 0.50 eV, or 54% of their measured size. Most guests' measurements are of the triple product, which includes segregation, and were compared with the route's top over the guest in the perfect crystal. The median of three of our higher-energy boundaries stood for a polycrystal. Each was taken in its easiest direction, though a real polycrystal needs the harder ones too.", "clean_boundary": {"method": "r²SCAN", "crystal": "bcc", "sigma": 5, "disorientation_deg": 36.87, "energy_J_m2": 1.835, "excess_volume_A": 0.24, "work_of_separation_J_m2": 4.91, "roomiest_hole_radius_A": 2.19, "roomiest_hole_radius_in_the_bulk_A": 1.76, "repeat_in_coincidence_cells": 1, "found_by": "A search of 1,734 trials on interatomic potentials, ranked by the learned PET-MAD, varied the grains' slide, the boundary's number of atoms and its repeat, at the crystal's composition. r²SCAN relaxed the lowest candidates, and this is the lowest of those that ended soundly, or the simplest that ties with it."}, "doubts": ["Some of these results are doubtful; see the notes after them."], "in_the_perfect_crystal": [{"defect": "Li on a site", "searched": {"PET-MAD": {"starts": 5, "forms": 1}, "r²SCAN": {"forms": 1}}, "forms": [{"form": "A", "Li": {"neighbours_A": {"Mo": [2.74, 2.74, 2.75, 2.75, 2.75, 2.75, 2.75, 2.75, 3.11, 3.11, 3.11, 3.11, 3.11, 3.11]}, "next_atom_beyond_those_A": 4.45, "Voronoi_volume_A3": 15.7, "from_the_nearest_Mo_site_A": 0.0, "Bader_charge_e": 0.83}, "over_the_lowest_form_eV": {"r²SCAN": 0.0}}], "lowest_form_over_the_lowest_state_of_Li_here_eV": {"r²SCAN": 0.0, "PBEsol": 0.0, "RPBE": 0.0}}, {"defect": "Li in place of Mo, with one Mo vacancy", "searched": {"PET-MAD": {"starts": 25, "forms": 7, "paths": 17}, "r²SCAN": {"forms": 6, "paths": 2, "further_tops_looked_at": 4}}, "forms": [{"form": "A", "Li": {"neighbours_A": {"Mo": [2.73, 2.73, 2.73, 2.76, 2.76, 2.76, 2.84, 3.05, 3.05, 3.06, 3.17, 3.17, 3.17]}, "next_atom_beyond_those_A": 4.34, "Voronoi_volume_A3": 17.5, "from_the_nearest_Mo_site_A": 0.11, "Bader_charge_e": 0.83}, "emptiest_Mo_site_before_it_was_emptied": {"neighbours_A": {"Mo": [2.73, 2.73, 2.73, 2.73, 2.73, 2.73, 2.73, 2.73, 3.15, 3.15, 3.15, 3.15, 3.15, 3.15]}, "next_atom_beyond_those_A": 4.46, "Voronoi_volume_A3": 15.6}, "nearest_atom_to_that_site_now_A": 2.62, "Li_to_that_A": 2.62, "over_the_lowest_form_eV": {"r²SCAN": 0.0}}, {"form": "B", "Li": {"neighbours_A": {"Mo": [2.74, 2.74, 2.75, 2.75, 2.75, 2.75, 2.75, 2.76, 3.1, 3.11, 3.11, 3.11, 3.11, 3.11]}, "next_atom_beyond_those_A": 4.45, "Voronoi_volume_A3": 15.7, "from_the_nearest_Mo_site_A": 0.0, "Bader_charge_e": 0.83}, "emptiest_Mo_site_before_it_was_emptied": {"neighbours_A": {"Mo": [2.73, 2.73, 2.73, 2.73, 2.73, 2.73, 2.73, 2.73, 3.15, 3.15, 3.15, 3.15, 3.15, 3.15]}, "next_atom_beyond_those_A": 4.46, "Voronoi_volume_A3": 15.6}, "nearest_atom_to_that_site_now_A": 2.7, "Li_to_that_A": 5.22, "over_the_lowest_form_eV": {"r²SCAN": 0.02}}, {"form": "C", "Li": {"neighbours_A": {"Mo": [2.74, 2.74, 2.74, 2.75, 2.75, 2.75, 2.75, 2.75, 3.11, 3.11, 3.11, 3.11, 3.11, 3.11]}, "next_atom_beyond_those_A": 4.45, "Voronoi_volume_A3": 15.7, "from_the_nearest_Mo_site_A": 0.0, "Bader_charge_e": 0.83}, "emptiest_Mo_site_before_it_was_emptied": {"neighbours_A": {"Mo": [2.73, 2.73, 2.73, 2.73, 2.73, 2.73, 2.73, 2.73, 3.15, 3.15, 3.15, 3.15, 3.15, 3.15]}, "next_atom_beyond_those_A": 4.46, "Voronoi_volume_A3": 15.6}, "nearest_atom_to_that_site_now_A": 2.71, "Li_to_that_A": 7.05, "over_the_lowest_form_eV": {"r²SCAN": 0.05}}, {"form": "D", "Li": {"neighbours_A": {"Mo": [2.75, 2.75, 2.75, 2.75, 2.75, 2.75, 2.75, 2.75, 3.1, 3.1, 3.11, 3.11, 3.11, 3.11]}, "next_atom_beyond_those_A": 4.45, "Voronoi_volume_A3": 15.7, "from_the_nearest_Mo_site_A": 0.0, "Bader_charge_e": 0.83}, "emptiest_Mo_site_before_it_was_emptied": {"neighbours_A": {"Mo": [2.73, 2.73, 2.73, 2.73, 2.73, 2.73, 2.73, 2.73, 3.15, 3.15, 3.15, 3.15, 3.15, 3.15]}, "next_atom_beyond_those_A": 4.46, "Voronoi_volume_A3": 15.6}, "nearest_atom_to_that_site_now_A": 2.69, "Li_to_that_A": 4.45, "over_the_lowest_form_eV": {"r²SCAN": 0.09}}], "lowest_form_over_the_lowest_state_of_Li_here_eV": {"r²SCAN": 3.05, "PBEsol": 3.0, "RPBE": 2.77}, "main_hops": [{"hop": 1, "between_forms": ["A", "A"], "atoms_that_move_A": [["Li", 2.52]], "Li_at_the_top": {"neighbours_A": {"Mo": [2.66, 2.66, 2.66, 2.66, 2.66, 2.66]}, "next_atom_beyond_those_A": 3.38, "Voronoi_volume_A3": 19.3, "Bader_charge_e": 0.83}, "top_over_its_two_ends_eV": {"r²SCAN": [0.5, 0.5]}, "top_over_the_lowest_form_eV": {"r²SCAN": 0.5}}, {"hop": 2, "between_forms": ["A", "D"], "atoms_that_move_A": [["Mo", 2.67]], "Mo_at_the_top": {"neighbours_A": {"Mo": [2.64, 2.66, 2.66, 2.67, 2.68, 2.7]}, "next_atom_beyond_those_A": 3.28, "Voronoi_volume_A3": 19.2, "Bader_charge_e": 0.09}, "top_over_its_two_ends_eV": {"r²SCAN": [1.35, 1.25]}, "top_over_the_lowest_form_eV": {"r²SCAN": 1.35}}], "lowest_route_in_any_direction": {"hops_in_a_repeat": 7, "repeat_A": 2.74, "highest_hop": 2, "migration_barrier_eV": {"r²SCAN": 1.35, "PBEsol": 1.26, "RPBE": 1.19}}}, {"defect": "Li as an interstitial, or on a site beside an interstitial Mo atom", "searched": {"PET-MAD": {"starts": 59, "forms": 6, "paths": 396}, "r²SCAN": {"forms": 1, "paths": 2, "further_tops_looked_at": 49}}, "forms": [{"form": "A", "Li": {"neighbours_A": {"Mo": [2.03, 2.03, 2.31, 2.31, 2.32, 2.32]}, "next_atom_beyond_those_A": 3.51, "Voronoi_volume_A3": 10.8, "from_the_nearest_Mo_site_A": 1.57, "Bader_charge_e": 0.73}, "over_the_lowest_form_eV": {"r²SCAN": 0.0}}], "lowest_form_over_the_lowest_state_of_Li_here_eV": {"r²SCAN": 4.47, "PBEsol": 4.54, "RPBE": 4.44}, "main_hops": [{"hop": 1, "between_forms": ["A", "A"], "atoms_that_move_A": [["Li", 2.73]], "Li_at_the_top": {"neighbours_A": {"Mo": [1.97, 2.01, 2.25, 2.38, 2.44]}, "next_atom_beyond_those_A": 2.89, "Voronoi_volume_A3": 11.5, "Bader_charge_e": 0.74}, "top_over_its_two_ends_eV": {"r²SCAN": [0.15, 0.15]}, "top_over_the_lowest_form_eV": {"r²SCAN": 0.15}}], "lowest_route_in_any_direction": {"hops_in_a_repeat": 1, "repeat_A": 2.74, "highest_hop": 1, "migration_barrier_eV": {"r²SCAN": 0.15, "PBEsol": 0.17, "RPBE": 0.14}}}], "at_the_boundary": [{"defect": "Li on a site", "searched": {"PET-MAD": {"starts": 21, "forms": 5}, "r²SCAN": {"forms": 3}}, "forms": [{"form": "A", "Li": {"height_A": 1.24, "neighbours_A": {"Mo": [2.54, 2.63, 2.65, 2.68, 2.69, 2.73, 2.99, 3.06, 3.06, 3.08, 3.18, 3.23]}, "next_atom_beyond_those_A": 3.39, "Voronoi_volume_A3": 16.3, "from_the_nearest_Mo_site_A": 0.08, "Bader_charge_e": 0.82}, "over_the_lowest_form_eV": {"r²SCAN": 0.0}}], "lowest_form_over_the_lowest_state_of_Li_here_eV": {"r²SCAN": 0.0, "PBEsol": 0.0, "RPBE": 0.0}}, {"defect": "Li in place of Mo, with one Mo vacancy", "not_calculated": "The learned potential put this defect's forms, and any routes that it found, over 1 eV above another's."}, {"defect": "Li as an interstitial, or on a site beside an interstitial Mo atom", "searched": {"PET-MAD": {"starts": 155, "forms": 31, "paths": 156}, "r²SCAN": {"forms": 3, "paths": 3, "further_tops_looked_at": 2}}, "forms": [{"form": "A", "Li": {"height_A": 0.0, "neighbours_A": {"Mo": [2.28, 2.28, 2.43, 2.43, 2.47, 2.48, 2.53, 2.53]}, "next_atom_beyond_those_A": 3.03, "Voronoi_volume_A3": 11.8, "from_the_nearest_Mo_site_A": 1.99, "Bader_charge_e": 0.77}, "over_the_lowest_form_eV": {"r²SCAN": 0.0}}, {"form": "B", "Li": {"height_A": 1.37, "neighbours_A": {"Mo": [2.25, 2.26]}, "next_atom_beyond_those_A": 2.58, "Voronoi_volume_A3": 13.4, "from_the_nearest_Mo_site_A": 0.91, "Bader_charge_e": 0.78}, "Mo_atom_farthest_off_a_site": {"height_A": 0.44, "neighbours_A": {"Li": [2.25], "Mo": [2.39, 2.48, 2.56, 2.64, 2.66, 2.82, 2.9, 2.92]}, "next_atom_beyond_those_A": 3.22, "Voronoi_volume_A3": 13.8, "from_the_nearest_Mo_site_A": 1.39}, "Li_to_that_A": 2.25, "host_atoms_well_off_their_sites": 1, "over_the_lowest_form_eV": {"r²SCAN": 0.88}}], "lowest_form_over_the_lowest_state_of_Li_here_eV": {"r²SCAN": 0.6, "PBEsol": 0.58, "RPBE": 0.65}, "main_hops": [{"hop": 1, "between_forms": ["A", "B"], "atoms_that_move_A": [["Li", 2.55], ["Mo", 1.42]], "Li_at_the_top": {"height_A": 0.92, "neighbours_A": {"Mo": [2.33, 2.34, 2.39, 2.45, 2.61, 2.65]}, "next_atom_beyond_those_A": 3.06, "Voronoi_volume_A3": 14.7, "Bader_charge_e": 0.79}, "top_over_its_two_ends_eV": {"r²SCAN": [1.31, 0.43]}, "top_over_the_lowest_form_eV": {"r²SCAN": 1.31}}], "lowest_route_along_[001]": {"hops_in_a_repeat": 3, "repeat_A": {"[001]": 1.58, "[1-30]": 4.98}, "highest_hop": 1, "migration_barrier_eV": {"r²SCAN": 1.31, "PBEsol": 1.17, "RPBE": 1.13}}, "lowest_route_along_[1-30]": {"hops_in_a_repeat": 3, "repeat_A": {"[001]": 1.58, "[1-30]": 4.98}, "highest_hop": 1, "migration_barrier_eV": {"r²SCAN": 1.31, "PBEsol": 1.17, "RPBE": 1.13}}}], "result": {"in the perfect crystal": {"carried_in_r²SCAN_by": "Li in place of Mo, with one Mo vacancy", "activation_energy_eV": {"r²SCAN": 4.4, "PBEsol": 4.25, "RPBE": 3.96}}, "along [001]": {"carried_in_r²SCAN_by": "Li as an interstitial, or on a site beside an interstitial Mo atom", "activation_energy_eV": {"r²SCAN": 1.92, "PBEsol": 1.75, "RPBE": 1.78}}, "along [1-30]": {"carried_in_r²SCAN_by": "Li as an interstitial, or on a site beside an interstitial Mo atom", "activation_energy_eV": {"r²SCAN": 1.92, "PBEsol": 1.75, "RPBE": 1.78}}, "segregation_energy_eV_negative_if_bound": {"r²SCAN": -0.36, "PBEsol": -0.26, "RPBE": -0.26}, "easiest_top_over_the_lowest_state_in_the_perfect_crystal_eV": {"r²SCAN": 1.56, "PBEsol": 1.49, "RPBE": 1.52}, "easiest_direction_less_the_perfect_crystal_eV": {"r²SCAN": -2.49, "PBEsol": -2.51, "RPBE": -2.18}, "agreement": "The methods agree on the sign. In r²SCAN, PBEsol and RPBE the activation energy is lower along the boundary. They span 0.33 eV, or 13% of the largest.", "with_the_segregation_energy_counted": {"about": "That difference plus the segregation energy is the change in the activation energy of the flux of Li, while it's dilute and in equilibrium with the perfect crystal. A strongly bound one soon fills its sites, and then gains less.", "easiest_direction_less_the_perfect_crystal_eV": {"r²SCAN": -2.84, "PBEsol": -2.76, "RPBE": -2.44}, "agreement": "The methods agree on the sign. In r²SCAN, PBEsol and RPBE that flux has a lower activation energy along the boundary. They span 0.40 eV, or 14% of the largest."}, "log10_rates": {"about": "The common logarithm of (kT/h) exp(−E/kT), per second, with that activation energy as E. The prefactor is assumed, and entropies and correlation are left out, so it may be off by a few powers of ten.", "at_100_C": {"easiest direction": {"r²SCAN": -13.0, "PBEsol": -10.7, "RPBE": -11.2, "spread": 2.3}, "perfect crystal": {"r²SCAN": -46.5, "PBEsol": -44.5, "RPBE": -40.6, "spread": 5.9}}, "at_400_C": {"easiest direction": {"r²SCAN": -1.2, "PBEsol": 0.0, "RPBE": -0.2, "spread": 1.2}, "perfect crystal": {"r²SCAN": -19.8, "PBEsol": -18.7, "RPBE": -16.5, "spread": 3.3}}}}, "structures": {"of": "Li as an interstitial, or on a site beside an interstitial Mo atom, at the boundary, relaxed in r²SCAN", "cell_A": [[7.8769, 4.9818, 0.0], [-7.8769, 4.9818, 0.0], [0.0, 0.0, 26.3914]], "boundary_at_z_A": 13.2, "symbols": "Mo Mo Mo Mo Mo Mo Mo Mo Mo Mo Mo Mo Mo Mo Mo Mo Mo Mo Mo Mo Mo Mo Mo Mo Mo Mo Mo Mo Mo Mo Mo Mo Mo Mo Mo Mo Mo Mo Mo Mo Mo Mo Mo Mo Mo Mo Mo Mo Mo Mo Mo Mo Mo Mo Mo Mo Mo Mo Mo Mo Mo Mo Mo Mo Mo Mo Mo Mo Mo Mo Mo Mo Mo Mo Mo Mo Mo Mo Mo Mo Mo Mo Mo Mo Mo Mo Mo Mo Mo Mo Mo Mo Mo Mo Mo Mo Mo Mo Mo Mo Mo Mo Mo Mo Mo Mo Mo Mo Mo Mo Mo Mo Mo Mo Mo Mo Mo Mo Mo Mo Mo Mo Mo Mo Mo Mo Mo Mo Mo Mo Li", "lowest_form_A": [[-3.15, 9.43, 0.0], [-3.57, 6.48, 1.19], [-2.73, 6.48, 25.2], [0.0, 9.43, 0.0], [-0.42, 6.48, 1.19], [0.42, 6.48, 25.2], [1.58, 4.44, 0.0], [1.15, 1.5, 1.19], [2.0, 1.5, 25.2], [3.15, 9.43, 0.0], [2.73, 6.48, 1.19], [3.57, 6.48, 25.2], [6.3, 9.43, 0.0], [5.88, 6.48, 1.19], [6.72, 6.48, 25.2], [-1.89, 8.48, 2.1], [-1.9, 5.47, 3.1], [-3.46, 7.48, 4.1], [-1.88, 9.46, 5.08], [-1.88, 6.47, 6.08], [-3.45, 8.47, 7.08], [-3.44, 5.48, 8.08], [-1.86, 7.46, 9.06], [-0.29, 9.46, 10.06], [-3.42, 6.45, 11.07], [-1.93, 8.45, 11.98], [-1.58, 5.52, 13.2], [-1.2, 8.44, 14.4], [-2.88, 6.47, 15.31], [-2.86, 9.47, 16.32], [-1.28, 7.47, 17.34], [-2.86, 5.49, 18.32], [-2.85, 8.48, 19.31], [-1.27, 6.47, 20.32], [-1.26, 9.46, 21.3], [-2.84, 7.48, 22.29], [-4.4, 5.47, 23.29], [-1.27, 8.48, 24.29], [1.26, 8.48, 2.1], [1.25, 5.47, 3.1], [-0.31, 7.48, 4.11], [1.27, 9.46, 5.08], [1.27, 6.47, 6.08], [-0.3, 8.47, 7.08], [-0.3, 5.48, 8.08], [1.28, 7.46, 9.06], [2.86, 9.46, 10.06], [-0.28, 6.45, 11.08], [1.19, 8.46, 11.99], [1.58, 5.4, 13.2], [1.96, 8.45, 14.4], [0.3, 6.48, 15.32], [0.29, 9.47, 16.33], [1.87, 7.46, 17.33], [0.3, 5.49, 18.32], [0.3, 8.47, 19.31], [1.88, 6.47, 20.31], [1.89, 9.46, 21.31], [0.31, 7.48, 22.29], [-1.25, 5.47, 23.29], [1.88, 8.48, 24.29], [2.84, 3.5, 2.11], [2.82, 0.48, 3.1], [1.26, 2.5, 4.1], [2.84, 4.48, 5.09], [2.85, 1.48, 6.07], [1.27, 3.49, 7.08], [1.28, 0.49, 8.06], [2.87, 2.48, 9.02], [4.46, 4.51, 10.03], [1.3, 1.46, 10.97], [2.95, 3.56, 11.82], [3.18, 0.49, 13.18], [3.52, 3.47, 14.39], [1.85, 1.46, 15.43], [1.87, 4.49, 16.34], [3.45, 2.49, 17.34], [1.87, 0.49, 18.34], [1.88, 3.49, 19.32], [3.46, 1.49, 20.32], [3.46, 4.48, 21.3], [1.89, 2.5, 22.29], [0.33, 0.49, 23.29], [3.46, 3.5, 24.29], [4.42, 8.48, 2.11], [4.4, 5.47, 3.1], [2.84, 7.48, 4.11], [4.42, 9.46, 5.09], [4.42, 6.47, 6.07], [2.85, 8.47, 7.08], [2.86, 5.49, 8.08], [4.44, 7.47, 9.06], [6.01, 9.47, 10.08], [2.86, 6.48, 11.08], [4.36, 8.44, 11.99], [4.74, 5.52, 13.19], [5.08, 8.45, 14.42], [3.43, 6.45, 15.31], [3.45, 9.46, 16.33], [5.01, 7.46, 17.34], [3.45, 5.48, 18.31], [3.45, 8.47, 19.31], [5.03, 6.47, 20.32], [5.04, 9.46, 21.31], [3.46, 7.48, 22.29], [1.9, 5.47, 23.29], [5.04, 8.48, 24.29], [7.57, 8.48, 2.1], [7.55, 5.47, 3.1], [5.99, 7.48, 4.11], [7.57, 9.46, 5.09], [7.57, 6.47, 6.08], [6.0, 8.47, 7.08], [6.01, 5.48, 8.07], [7.59, 7.47, 9.06], [9.15, 9.47, 10.05], [6.03, 6.47, 11.08], [7.51, 8.45, 12.0], [7.85, 5.47, 13.21], [8.08, 8.54, 14.57], [6.58, 6.45, 15.32], [6.57, 9.5, 16.36], [8.17, 7.46, 17.37], [6.6, 5.48, 18.32], [6.6, 8.47, 19.32], [8.18, 6.47, 20.32], [8.19, 9.46, 21.31], [6.61, 7.48, 22.29], [5.05, 5.47, 23.29], [8.19, 8.48, 24.29], [1.58, 2.37, 13.2]], "top_of_the_easiest_route_A": [[-3.15, 9.43, 0.0], [-3.57, 6.48, 1.19], [-2.73, 6.48, 25.2], [0.0, 9.43, 0.0], [-0.42, 6.48, 1.19], [0.42, 6.48, 25.2], [1.58, 4.44, 0.0], [1.15, 1.5, 1.19], [2.0, 1.5, 25.2], [3.15, 9.43, 0.0], [2.73, 6.48, 1.19], [3.57, 6.48, 25.2], [6.3, 9.43, 0.0], [5.88, 6.48, 1.19], [6.72, 6.48, 25.2], [-1.89, 8.45, 2.1], [-1.9, 5.42, 3.1], [-3.46, 7.41, 4.1], [-1.88, 9.37, 5.08], [-1.87, 6.36, 6.08], [-3.44, 8.33, 7.05], [-3.44, 5.33, 8.08], [-1.83, 7.29, 9.07], [-0.27, 9.3, 10.07], [-3.34, 6.2, 11.05], [-1.92, 8.33, 12.03], [-1.36, 5.88, 13.33], [-1.23, 8.68, 14.43], [-2.89, 6.7, 15.34], [-2.88, 9.67, 16.35], [-1.3, 7.63, 17.34], [-2.87, 5.64, 18.34], [-2.86, 8.6, 19.32], [-1.28, 6.58, 20.33], [-1.28, 9.56, 21.31], [-2.84, 7.55, 22.29], [-4.4, 5.52, 23.29], [-1.27, 8.51, 24.29], [1.26, 8.45, 2.1], [1.25, 5.42, 3.1], [-0.31, 7.41, 4.11], [1.27, 9.38, 5.09], [1.27, 6.37, 6.08], [-0.29, 8.35, 7.08], [-0.3, 5.32, 8.05], [1.27, 7.32, 9.07], [2.82, 9.3, 10.11], [-0.23, 6.16, 11.02], [1.0, 8.19, 12.14], [1.83, 5.86, 13.37], [1.9, 8.71, 14.45], [0.3, 6.71, 15.36], [0.27, 9.67, 16.36], [1.86, 7.64, 17.36], [0.29, 5.64, 18.34], [0.29, 8.6, 19.32], [1.87, 6.58, 20.33], [1.88, 9.56, 21.31], [0.31, 7.55, 22.29], [-1.25, 5.52, 23.29], [1.88, 8.51, 24.29], [2.84, 3.47, 2.1], [2.82, 0.44, 3.1], [1.26, 2.42, 4.1], [2.85, 4.39, 5.08], [2.85, 1.38, 6.08], [1.27, 3.35, 7.05], [1.29, 0.36, 8.08], [2.89, 2.31, 9.05], [4.5, 4.31, 9.94], [1.36, 1.33, 11.05], [3.26, 3.34, 11.91], [3.15, 0.77, 13.27], [3.42, 3.68, 14.4], [1.8, 1.71, 15.32], [1.85, 4.68, 16.37], [3.43, 2.66, 17.34], [1.86, 0.66, 18.32], [1.87, 3.62, 19.33], [3.44, 1.6, 20.32], [3.45, 4.57, 21.31], [1.88, 2.57, 22.3], [0.32, 0.54, 23.29], [3.45, 3.53, 24.29], [4.41, 8.45, 2.1], [4.4, 5.42, 3.09], [2.84, 7.41, 4.11], [4.42, 9.38, 5.09], [4.43, 6.37, 6.07], [2.85, 8.35, 7.1], [2.85, 5.33, 8.03], [4.41, 7.32, 9.06], [5.98, 9.24, 10.09], [2.85, 6.19, 10.98], [3.93, 8.13, 12.22], [4.84, 5.7, 13.29], [4.99, 8.75, 14.48], [3.43, 6.68, 15.34], [3.42, 9.67, 16.37], [5.01, 7.64, 17.35], [3.44, 5.63, 18.32], [3.44, 8.6, 19.33], [5.02, 6.58, 20.32], [5.03, 9.56, 21.32], [3.46, 7.55, 22.3], [1.9, 5.52, 23.29], [5.03, 8.51, 24.29], [7.56, 8.45, 2.1], [7.55, 5.42, 3.1], [5.99, 7.41, 4.11], [7.57, 9.37, 5.08], [7.58, 6.37, 6.09], [6.0, 8.34, 7.09], [6.02, 5.34, 8.04], [7.61, 7.32, 9.11], [9.22, 9.28, 9.95], [5.99, 6.24, 10.96], [6.58, 8.13, 12.46], [7.92, 5.68, 13.22], [8.12, 8.72, 14.55], [6.55, 6.68, 15.32], [6.58, 9.66, 16.36], [8.16, 7.63, 17.37], [6.59, 5.63, 18.32], [6.59, 8.6, 19.32], [8.17, 6.58, 20.33], [8.18, 9.56, 21.31], [6.61, 7.55, 22.29], [5.05, 5.52, 23.29], [8.18, 8.51, 24.29], [0.97, 3.64, 12.28]]}, "notes_on_the_results": {"doubts": ["For Li as an interstitial, or on a site beside an interstitial Mo atom, at the boundary: at its highest point in either direction the two sides have sheared by 0.4 Å, which one defect couldn't do to a wide boundary, so that barrier may depend on the cell's width."]}, "run_times": ["search for forms and paths on the learned potential PET-MAD, 24 runs (127 to 131 atoms): 1 to 4,177 s each on 8 vCPUs (AMD EPYC 9755).", "search for forms and paths on the learned potential PET-MAD, 2 runs (129 to 131 atoms): 1,592 to 2,112 s each on 16 vCPUs (AMD EPYC 9755).", "force constants on the learned potential PET-MAD, from which DFT's optimiser starts, 5 runs (130 to 131 atoms): 41 to 129 s each on 8 vCPUs (AMD EPYC 9755).", "r²SCAN relaxations of forms, paths and saddles in the DFT code, 5 runs (130 to 131 atoms): 16 to 100 s each on one H100.", "r²SCAN single point, with a search for lower electronic states, in the DFT code, 13 runs (127 to 131 atoms): 32 to 49 s each on one H100.", "PBEsol stresses of the perfect crystal, for its lattice, in the DFT code (1 atoms): 5 s on 16 vCPUs (AMD EPYC).", "PBEsol single point, with a search for lower electronic states, in the DFT code, 9 runs (127 to 131 atoms): 21 to 32 s each on one H100.", "RPBE stresses of the perfect crystal, for its lattice, in the DFT code (1 atoms): 4 s on 16 vCPUs (AMD EPYC).", "RPBE single point, with a search for lower electronic states, in the DFT code, 9 runs (127 to 131 atoms): 15 to 25 s each on one H100.", "r²SCAN single point, with a search for lower electronic states, in the DFT code, 2 runs (128 to 130 atoms): 265 to 606 s each on 16 vCPUs (AMD EPYC).", "PBEsol single point, with a search for lower electronic states, in the DFT code, 2 runs (128 to 130 atoms): 143 to 260 s each on 16 vCPUs (AMD EPYC).", "RPBE single point, with a search for lower electronic states, in the DFT code, 2 runs (128 to 130 atoms): 108 to 254 s each on 16 vCPUs (AMD EPYC).", "r²SCAN relaxations of forms, paths and saddles in the DFT code, 39 runs (127 to 129 atoms): 304 to 3,798 s each on 8 vCPUs (AMD EPYC 9755)."]}